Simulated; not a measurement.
{"formula": "SrAu2", "space_group": "I4_1/amd", "property": "band gap", "method": {"name": "HSE06, without phonons or spin–orbit coupling", "program": "dft", "known_error": "In our tests HSE06 closed several narrow gaps, of up to 0.3 eV, and an optical one of 0.75 eV. A zero can also be false where the real crystal has a lower symmetry."}, "structure": {"origin_choice": 2, "cell": {"a": 4.257, "c": 17.49}, "sites": [["Sr", "4a", 0, 0.75, 0.125], ["Au", "8e", 0, 0.25, 0.2977]], "relaxed_in": "r²SCAN", "starting_structure": "a calculated one from the Alexandria database"}, "values": {"band_gap_eV": 0.0, "band_gap_with_spin_orbit_eV": null}, "ground_state": {"method": "r²SCAN", "program": "dft", "energy_above_hull_meV_per_atom": 32, "band_gap_eV": 0.0, "band_gap_with_spin_orbit_eV": 0.0, "magnetic_order": "none"}, "notes_on_the_results": {"notes": ["HSE06 with spin–orbit coupling wasn't run, since so plain a metal would have no gap with it either.", "The remaining notes are on the crystal's structure and ground state.", "The crystal lies 32 meV per atom above another structure of this formula, a measured one (COD 1510467) in space group Imma."]}, "run_times": {"this_property": ["HSE06 single point with band energies (6 atoms, 147 k-points, bands at 5 k-points): 27 s on 16 vCPUs (AMD EPYC)."]}}